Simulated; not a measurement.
{"material": "amorphous Si₄₀Al₃₈B₂₂ oxynitride with 17% N", "family": "silicate glasses and oxynitrides", "design": {"base": "Si", "second": "B", "second_percent": 22, "third": "Al", "third_percent": 38, "fourth": null, "fourth_percent": 0, "nitrogen": 17}, "nominal_atomic_percent": {"Al": 14.8, "B": 8.57, "N": 10.38, "O": 50.66, "Si": 15.58}, "method": "One cell of this glass, which learned potentials quenched from the melt and DFT then relaxed. One cell's values scatter about the glass's. Springs kept the hot anions from pairing. So fast a quench leaves more disorder than a real glass has, and the composition may really crystallise or unmix. VASP then calculated the cells in r²SCAN+rVV10 at one k-point, without spin. A cell counts as relaxed if no force is over 0.15 eV/Å. A learned potential proposes how the ions follow a strain or a field, and directions in which it slides are pinned. That can leave one cell's modulus a fifth too high. The moduli are Voigt's averages, an upper bound. Neighbours are counted within 1.32 times the cation's usual distance to its three nearest anions, and their means are over the cations. The mean bond length averages each kind of bond's median. The formation energy is from the elements' crystals and molecules, whose runs had their own cutoff and k-meshes, with no correction. The electrons' responses are plain r²SCAN's. The spectrum is of independent electrons on a finer mesh, with the empty bands raised by HSE06's shift. Tauc's line is fitted where α is 30,000 to 200,000 per cm, and no gap is given where it ends well below the cells' lowest transitions. The index is at 633 nm, from ε∞ in a finite field, with that spectrum's dispersion.", "check_against_measurements": {"summary": "Against measurements on dense films and bulk glasses of oxides and oxynitrides, this method's mean error, and its root-mean-square error in a change, were: density 1% low and 5% (45 cases); Young's modulus 18% low and 21% (29 cases); index 1% high and 3% (34 cases); dielectric constant κ 3% low and 37% (76 cases); Tauc gap 13% low and 23% (31 cases, and 1 with no value). Over amorphous materials of all sorts, they were 1% high and 2% for 50 bond lengths, and 1% high and 13% for 53 coordination numbers. No formation energy or thermal conductivity was compared.", "properties": {"density": {"bar": "met", "least_change_taken_as_resolved": "12%"}, "Young's modulus": {"bar": "missed, with an error in a change of 21% (23% among films), against a bar of 11% and 64% for predicting no change", "least_change_taken_as_resolved": "26%"}, "refractive index": {"bar": "missed, with an error in a change of 4.1% among films, against a bar of 3.5% and 19% for predicting no change", "least_change_taken_as_resolved": "7%"}, "dielectric constant κ": {"bar": "missed, with an error in a change of 37% (45% among films), against a bar of 15% and 90% for predicting no change", "least_change_taken_as_resolved": "57%"}, "Tauc gap": {"bar": "missed, with an error in a change of 23%, against a bar of 9% and 39% for predicting no change", "least_change_taken_as_resolved": "26%"}, "mean bond length": {"bar": "missed, with an error in a change of 2.7% among films, against a bar of 2% and 22% for predicting no change", "least_change_taken_as_resolved": "4%"}, "mean coordination number": {"bar": "missed, with an error in a change of 13% (15% among films), against a bar of 10% and 69% for predicting no change", "least_change_taken_as_resolved": "17%"}}}, "caution": "Some of these results are doubtful; see the notes after them.", "atoms_in_the_cell": {"Al": 14, "B": 8, "N": 10, "O": 48, "Si": 15}, "density_g_per_cm3": 2.554, "youngs_modulus_gpa": 91.442, "mean_coordination": 3.919, "mean_bond_length_angstrom": 1.682, "formation_energy_ev_per_atom": -2.575, "bulk_modulus_gpa": 68.141, "shear_modulus_gpa": 35.822, "failures": [], "structure_from_the_learned_potential": {"cubic_cell_side_angstrom": 10.541, "positions_angstrom": {"Al": [[1.95, 8.264, 7.384], [6.19, 5.269, 7.199], [8.864, 4.955, 5.782], [3.244, 4.47, 4.19], [6.191, 8.414, 6.086], [6.398, 3.28, 4.578], [8.326, 7.054, 7.746], [2.794, 1.246, 4.144], [1.729, 10.079, 9.16], [9.552, 9.103, 9.311], [9.103, 10.215, 1.667], [0.452, 3.32, 7.146], [4.17, 9.336, 9.626], [3.9, 3.195, 6.366]], "B": [[8.557, 9.837, 6.551], [0.296, 1.208, 0.39], [7.475, 9.631, 4.171], [2.384, 1.318, 6.77], [4.697, 0.354, 6.883], [0.455, 4.671, 3.555], [7.376, 5.426, 3.227], [0.371, 1.27, 8.651]], "N": [[3.343, 7.862, 10.515], [7.794, 9.247, 5.516], [1.477, 7.235, 5.953], [0.096, 0.318, 9.755], [4.414, 7.996, 2.695], [3.976, 1.451, 7.052], [9.987, 1.254, 1.498], [9.93, 6.393, 1.572], [9.099, 7.258, 9.397], [10.229, 3.807, 2.701]], "O": [[1.544, 1.891, 3.167], [6.719, 6.609, 3.236], [3.695, 2.805, 4.575], [3.634, 2.751, 9.568], [7.335, 2.027, 5.3], [4.457, 5.401, 3.44], [5.317, 9.817, 6.722], [10.304, 5.422, 4.565], [6.068, 9.57, 4.046], [0.723, 8.751, 8.523], [2.71, 6.633, 8.074], [2.049, 2.755, 6.686], [8.644, 9.113, 7.734], [1.784, 7.506, 2.23], [7.593, 4.727, 4.449], [6.543, 7.127, 7.328], [3.755, 0.036, 3.328], [5.626, 9.911, 1.461], [6.033, 2.849, 2.932], [10.363, 7.938, 3.844], [10.352, 9.005, 1.374], [8.1, 9.933, 0.186], [5.118, 7.308, 5.226], [7.944, 5.11, 7.287], [5.537, 4.017, 5.993], [9.263, 6.814, 6.133], [9.594, 3.247, 6.004], [3.136, 9.263, 8.195], [9.487, 4.628, 10.527], [4.044, 1.988, 1.422], [6.551, 1.539, 0.576], [9.675, 1.523, 4.102], [5.533, 3.907, 0.478], [1.544, 0.837, 7.953], [5.757, 9.951, 9.498], [3.396, 5.224, 10.292], [8.217, 9.911, 3.104], [9.165, 0.556, 6.51], [10.339, 2.433, 8.454], [1.049, 6.295, 10.045], [2.152, 0.559, 5.635], [3.078, 0.131, 10.272], [5.116, 4.654, 8.434], [3.127, 4.943, 5.987], [0.741, 5.005, 7.285], [7.791, 4.855, 2.08], [1.756, 4.865, 3.492], [1.469, 2.001, 0.346]], "Si": [[4.952, 9.647, 2.895], [3.2, 7.762, 1.626], [10.541, 2.103, 2.852], [3.049, 1.746, 0.169], [5.158, 6.811, 3.714], [5.6, 2.574, 1.426], [2.006, 5.818, 6.756], [8.898, 1.786, 5.468], [0.134, 7.714, 2.252], [6.561, 10.48, 0.248], [9.345, 4.776, 1.614], [0.007, 7.02, 5.142], [4.496, 4.129, 9.803], [2.588, 6.486, 9.748], [9.97, 6.225, 10.345]]}}, "structure_relaxed_by_dft": {"cubic_cell_side_angstrom": 10.525, "positions_angstrom": {"Al": [[1.953, 8.264, 7.358], [6.181, 5.269, 7.192], [8.849, 4.953, 5.774], [3.262, 4.448, 4.17], [6.169, 8.402, 6.077], [6.387, 3.274, 4.584], [8.311, 7.061, 7.735], [2.797, 1.235, 4.13], [1.726, 10.062, 9.141], [9.534, 9.087, 9.301], [9.083, 10.193, 1.664], [0.454, 3.328, 7.127], [4.172, 9.33, 9.606], [3.901, 3.192, 6.367]], "B": [[8.536, 9.815, 6.544], [0.281, 1.212, 0.392], [7.462, 9.613, 4.165], [2.397, 1.309, 6.763], [4.694, 0.36, 6.886], [0.454, 4.656, 3.553], [7.366, 5.425, 3.226], [0.364, 1.272, 8.629]], "N": [[3.342, 7.852, 10.49], [7.782, 9.225, 5.506], [1.486, 7.233, 5.928], [0.088, 0.324, 9.735], [4.4, 7.978, 2.698], [3.975, 1.459, 7.064], [9.954, 1.256, 1.497], [9.919, 6.37, 1.577], [9.077, 7.245, 9.392], [10.206, 3.793, 2.703]], "O": [[1.541, 1.883, 3.166], [6.727, 6.621, 3.25], [3.704, 2.786, 4.571], [3.62, 2.746, 9.556], [7.322, 2.019, 5.3], [4.465, 5.385, 3.411], [5.306, 9.803, 6.712], [10.278, 5.426, 4.554], [6.051, 9.553, 4.04], [0.722, 8.734, 8.503], [2.718, 6.629, 8.053], [2.045, 2.753, 6.667], [8.621, 9.089, 7.729], [1.772, 7.491, 2.216], [7.583, 4.722, 4.448], [6.53, 7.122, 7.322], [3.733, 0.03, 3.288], [5.61, 9.869, 1.437], [6.035, 2.848, 2.937], [10.334, 7.941, 3.837], [10.328, 8.987, 1.356], [8.093, 9.909, 0.177], [5.101, 7.286, 5.227], [7.936, 5.107, 7.28], [5.532, 4.019, 5.987], [9.254, 6.814, 6.136], [9.579, 3.245, 5.994], [3.136, 9.262, 8.177], [9.465, 4.61, 10.511], [4.043, 1.987, 1.426], [6.561, 1.533, 0.602], [9.666, 1.505, 4.107], [5.53, 3.902, 0.476], [1.542, 0.831, 7.933], [5.751, 9.97, 9.464], [3.382, 5.214, 10.283], [8.195, 9.9, 3.09], [9.155, 0.55, 6.51], [10.335, 2.446, 8.444], [1.044, 6.279, 10.022], [2.171, 0.539, 5.623], [3.067, 0.129, 10.263], [5.096, 4.65, 8.415], [3.132, 4.933, 5.965], [0.743, 5.012, 7.268], [7.768, 4.854, 2.073], [1.756, 4.834, 3.51], [1.46, 2.003, 0.362]], "Si": [[4.941, 9.624, 2.884], [3.194, 7.738, 1.621], [10.521, 2.094, 2.852], [3.038, 1.745, 0.181], [5.154, 6.8, 3.709], [5.599, 2.576, 1.432], [2.013, 5.818, 6.73], [8.884, 1.781, 5.47], [0.124, 7.702, 2.248], [6.556, 10.465, 0.244], [9.324, 4.758, 1.615], [0.005, 7.022, 5.136], [4.484, 4.124, 9.79], [2.583, 6.48, 9.725], [9.953, 6.207, 10.33]]}}, "notes_on_the_results": {"known_limit": "Over the 6 cells of amorphous Si₄₀Al₃₈B₂₂ oxynitride with 17% N, 5 of the 51 B atoms have only two neighbours. The learned potential's fast quench often leaves such atoms, so boron's coordination here, and the properties that depend on it, needn't be a real glass's."}, "run_times": ["melt and quench on the learned potential PET-MAD-S 1.6 (with VASP's single points, to correct its pressure), 6 runs (95 to 100 atoms): 3,461 to 10,637 s each on 4 vCPUs (AMD EPYC, Intel Xeon).", "r²SCAN+rVV10 relaxation in VASP, 6 runs (95 to 100 atoms): 188 to 538 s each on 16 vCPUs (AMD EPYC, Intel Xeon).", "r²SCAN response to a field in VASP, 4 runs (98 to 100 atoms): 598 to 1,858 s each on 16 vCPUs (AMD EPYC, Intel Xeon).", "r²SCAN+rVV10 force constants in VASP, 4 runs (98 to 100 atoms): 339 to 688 s each on 16 vCPUs (AMD EPYC, Intel Xeon).", "r²SCAN+rVV10 elastic constants in VASP, 6 runs (95 to 100 atoms): 584 to 1,063 s each on 16 vCPUs (AMD EPYC, Intel Xeon).", "HSE06 levels in VASP, 4 runs (98 to 100 atoms): 77 to 143 s each on 16 vCPUs (AMD EPYC, Intel Xeon).", "r²SCAN optical spectrum in VASP, 4 runs (98 to 100 atoms): 323 to 842 s each on 16 vCPUs (AMD EPYC, Intel Xeon).", "r²SCAN response to a field in VASP (again, by damped steps, as the Born charges had missed their sum rule), 2 runs (100 atoms): 1,037 to 1,159 s each on 16 vCPUs (AMD EPYC, Intel Xeon)."]}